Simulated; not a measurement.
{"formula": "Ce4Si3S12", "space_group": "R3c", "property": "magnetic ordering temperature, exchange couplings and magnons", "method": {"name": "r²SCAN fit to collinear orders' energies, with a classical Monte Carlo", "program": "The DFT code and UppASD 6.0.2", "known_error": "Our tests had too few crystals with such spins to give its error."}, "notes": ["These values belong to the calculated collinear order, which may well not be the real one, and another order would have others.", "The Curie–Weiss temperature is much rougher than an ordering temperature, and can have the wrong sign where couplings compete.", "With the same couplings, quantum spins S would have mean-field and Curie–Weiss temperatures (S + 1)/S times as large as these classical ones.", "An element's sites are numbered as they come in the structure.", "The remaining notes are on the crystal's structure and ground state.", "A real form can lie above another if it is made at high pressure or temperature. DFT can also misrank two forms, as r²SCAN puts rutile above anatase, and hcp Co above bcc.", "r²SCAN leaves the 4f electron of trivalent Ce at the Fermi level, which can make an insulator a metal. A partly filled 4f shell has several states in r²SCAN, and a calculation can end in one that is up to 0.1 eV per atom above the lowest.", "r²SCAN can choose the wrong magnetic order, or give one to a crystal that really has none."], "caution": "Some of these results are doubtful; see the notes after them.", "values": {"curie_temperature_K": null}, "structure": {"cell": {"a": 19.297, "c": 8.015}, "sites": [["Ce", "6a", 0, 0, 0], ["Ce", "18b", 0.0035, 0.2319, 0.2083], ["Si", "18b", 0.1476, 0.4671, 0.3233], ["S", "18b", 0.0014, 0.268, 0.8479], ["S", "18b", 0.083, 0.2013, 0.5072], ["S", "18b", 0.1256, 0.06, 0.75], ["S", "18b", 0.1534, 0.3811, 0.1696]], "relaxed_in": "r²SCAN", "starting_structure": "a measured one from the Crystallography Open Database"}, "ground_state": {"method": "r²SCAN", "program": "dft", "energy_above_hull_meV_per_atom": 13, "magnetic_order": "ferromagnetic", "kind_of_order_is_decided_in_this_method": false}, "notes_on_the_results": {"notes": ["Those differ slightly, which adds to the error of any difference between the runs, and can by itself fail a check.", "The fit is too poor for any of the figures below to be given as a value. Such a misfit comes from couplings of more than two spins, from orbitals that are filled differently in different orders, or from longer couplings than could be fitted.", "The couplings are from the energies of collinear orders, with the relaxed crystal held. 31 runs were made, in cells of up to 76 atoms, of which 5 are left out, for moments that changed their sizes or directions. The k-meshes have 12 to 28 points.", "They are fitted to E = −Σ J e·e over pairs of unit vectors, so a positive J favours parallel spins. There are 7 couplings, out to 6.1 Å, which take in those of longer bonds. Of the couplings, 6 are too small to tell from none, and taken as none. The fit misses the energies by 14 meV per spin, where those energies span 72 meV per spin. The spins are Ce1 1.0 and Ce2 1.0 μB, by the orders' net moments. Spin–orbit coupling is left out, and the functional describes the f moments of Ce badly, so what follows may be far from the truth.", "The chief couplings in meV, each with the first atom's number of such neighbours: Ce2–Ce2 +7.44 (2 at 5.91 Å).", "All of one atom's couplings add up to: Ce1 0.00, Ce2 +14.9 meV.", "In the model this order is stable against every small turn, so no spiral, canting or other order lies lower.", "In a classical Monte Carlo (UppASD) it orders at 1.5 K, against 58 K in mean field. Its couplings of over a twentieth of the strongest join the spins only into chains. The Monte Carlo's figure then rests on what little holds the order together, and on the shape of the sample that was simulated, so it isn't given as a value. Whether and where the real crystal orders would also depend on quantum fluctuations and on the anisotropy, which is left out. The Curie–Weiss temperature is +43 K for these classical spins.", "Magnons, by UppASD's linear spin-wave theory without anisotropy: their band is 60 meV wide, and some spins twist almost freely, at least in one direction, so no stiffness is given for the long waves.", "The remaining notes are on the crystal's structure and ground state.", "The crystal lies 13 meV per atom above another structure of this formula, one built by analogy with a form of Gd₄Si₃S₁₂, in space group P2_1/c.", "The magnetic order is undecided, since the lowest states are too close to rank with confidence.", "Beside the open 4f shell of trivalent Ce, the gap in r²SCAN usually opens at the 4f levels, and one of this size was typically a third of HSE06's in our tests."]}, "run_times": {"this_property": ["r²SCAN single point, 19 runs (spin-polarised): from 11 min (38 atoms, 28 k-points) to 52 min (76 atoms, 12 k-points) on 16 vCPUs (AMD EPYC), summing to 9.0 h.", "r²SCAN single point, 3 runs (76 atoms, spin-polarised): from 43 min (12 k-points) to 52 min (3×3×3 k-mesh) on 32 vCPUs (AMD EPYC), summing to 2.3 h.", "r²SCAN single point, with its SCF unconverged, 6 runs (spin-polarised): from 12 min (38 atoms, 28 k-points) to 31 min (76 atoms, 12 k-points) on 16 vCPUs (AMD EPYC), summing to 1.9 h.", "r²SCAN single point, 9 runs (76 atoms, spin-polarised): from 87 s (12 k-points) to 7.4 min (3×3×3 k-mesh) on 16 vCPUs (AMD EPYC), summing to 30 min.", "UppASD, classical Heisenberg Monte Carlo temperature scan with the model's ground state and spin waves (8 spins and 6 couplings per cell, supercells of some thousands of spins): 42 s on 16 vCPUs (AMD EPYC).", "Together these used 257 vCPU-hours."]}}